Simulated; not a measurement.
{"property": "energy of a planar fault", "host": "BN", "host_structure": "zinc-blende", "fault": "coherent twin boundary on (1 1 1)", "condition": "+3% of normal strain", "series": ["The coherent twin boundary on (1 1 1) in zinc-blende BN, by normal strain"], "definition": "The energy is the excess over the perfect crystal, for each unit of the fault's area. The twin is a rotated one, which keeps the crystal's polarity. The strain lies along the normal, with the plane's lattice held. Every functional's energy is at r²SCAN's constant normal stress, and counts the work done against that, which is most of the strain's effect, so their agreement on it says little.", "method": "r²SCAN, with plane waves and PAW, in a periodic cell of 64 atoms with no vacuum, and two boundaries in its 69 Å. The stacking defines the structure, so none was searched for. The atoms and the cell relaxed along the normal, keeping the threefold symmetry. The plane waves faded out smoothly about a cutoff of 510 eV, with Gaussian smearing of 0.01 eV, and energies are taken to zero width. It was relaxed on 11×11×1 k-points, and its energy is on 18×18×1. The DFT code's search for lower electronic states ran on each final structure, and included magnetic ones. HSE06, PBEsol and LDA repeated it as single points on r²SCAN's structures, at 480, 480 and 480 eV. The structures were scaled by 0.999 for PBEsol and 0.992 for LDA, which brings the pure host to that functional's own volume. HSE06 took the coarser mesh, and its energies add r²SCAN's change from that to the finer one. TASK gave band edges alone. There is no spin–orbit coupling, and no vibration or temperature. Neighbours are listed out to 1.91 Å, or to 1.22 times the nearest one's distance if that is more.", "known_errors": "Against measured intrinsic, I2 and single Shockley faults in 20 semiconductors, the median error was 10% (6 mJ/m²) in r²SCAN, 11% in HSE06, 18% in PBEsol and 29% in LDA. r²SCAN missed by a factor of 1.7 to 4.6 in ZnO, where it was low, and in GaN, InN, BeO, ZnS and ZnSe, where it was high. Other stackings' energies weren't checked. Cells half as long again moved 14 faults' energies by 1.2 mJ/m² (0.5%) on average, and at most by 9 (2.5%). The effect of strain or of carriers hasn't been checked against measurements.", "fault_energy_mJ_per_m2": {"r2SCAN": 45.7, "HSE06": 48.1, "PBEsol": 30.1, "LDA": 35.0}, "agreement": "The methods agree on the sign. They span 18, or 45% of their mean size.", "band_edges": {"about": "These are one-electron levels of the repeated cell, with no exciton. Each shift is from the perfect crystal's edge, aligned by the atoms' potentials midway between faults, and a narrowing over the gap means that the bands overlap. r²SCAN looked for the edges at the crystal's valleys and along lines of the plane's zone, and the other functionals took its best k-points, which are in the cell's first two reciprocal vectors. A share is a level's within 4 Å of a fault's middle, where 25% of the atoms lie. A level that the fault binds weakly or repels depends on the faults' spacing, and on the field that their steps of potential leave between them. A shift away from the gap comes from the repetition, and a lone fault has none. Against 12 measured falls of an exciton's energy at stacking faults, HSE06's narrowing had a median error of 23% (0.03 eV). It was within 15% for six of seven faults in 4H-SiC and 78% too large for the (4,1) fault, and 31 to 52% too small in GaN, ZnO and GaAs. Other boundaries' levels weren't checked. Cells half as long again moved five narrowings by 0.02 eV (14%) on average, and more than doubled 3C-SiC's, which is polar.", "HSE06": {"perfect_gap_eV": 5.712, "narrowing_eV": -0.051, "last_filled_level": {"shift_eV": 0.013, "share_near_a_fault": 0.38, "k_in_the_plane": [0.0, 0.0]}, "first_empty_level": {"shift_eV": 0.065, "share_near_a_fault": 0.07, "k_in_the_plane": [0.5, 0.0]}}, "r2SCAN": {"perfect_gap_eV": 4.909, "narrowing_eV": -0.051, "last_filled_level": {"shift_eV": 0.013, "share_near_a_fault": 0.38, "k_in_the_plane": [0.0, 0.0]}, "first_empty_level": {"shift_eV": 0.063, "share_near_a_fault": 0.07, "k_in_the_plane": [0.5, 0.0]}}, "TASK": {"perfect_gap_eV": 5.358, "narrowing_eV": -0.053, "last_filled_level": {"shift_eV": 0.013, "share_near_a_fault": 0.38, "k_in_the_plane": [0.0, 0.0]}, "first_empty_level": {"shift_eV": 0.066, "share_near_a_fault": 0.07, "k_in_the_plane": [0.5, 0.0]}}, "agreement_on_the_narrowing": "The methods agree on the sign. They span 0.002, or 4% of their mean size."}, "rise_in_an_electron's_potential_energy_across_the_fault_towards_the_cation_face_eV": {"r2SCAN": 0.039, "HSE06": 0.042, "PBEsol": 0.035, "LDA": 0.031}, "at_the_fault_r2SCAN": {"energy_for_each_cell_of_the_plane_meV": 16.1, "area_of_that_cell_ang2": 5.64, "on_the_coarser_mesh_mJ_per_m2": 45.7, "expansion_along_the_normal_ang": 0.017, "layers_by_cubic_or_hexagonal_stacking": "cccccccchccccccccccccccchccccccc", "nearest_inequivalent_atoms": [{"element": "B", "height_ang": -5.11, "stacking": "cubic", "neighbours_ang": "3 N at 1.567, 1 N at 1.613", "bader_charge_e": 2.25}, {"element": "N", "height_ang": -3.5, "stacking": "cubic", "neighbours_ang": "3 B at 1.567, 1 B at 1.613", "bader_charge_e": -2.25}, {"element": "B", "height_ang": -2.96, "stacking": "cubic", "neighbours_ang": "3 N at 1.567, 1 N at 1.613", "bader_charge_e": 2.25}, {"element": "N", "height_ang": -1.35, "stacking": "cubic", "neighbours_ang": "3 B at 1.568, 1 B at 1.613", "bader_charge_e": -2.25}, {"element": "B", "height_ang": -0.81, "stacking": "hexagonal", "neighbours_ang": "3 N at 1.568, 1 N at 1.626", "bader_charge_e": 2.25}, {"element": "N", "height_ang": 0.81, "stacking": "hexagonal", "neighbours_ang": "3 B at 1.568, 1 B at 1.626", "bader_charge_e": -2.24}, {"element": "B", "height_ang": 1.35, "stacking": "cubic", "neighbours_ang": "3 N at 1.568, 1 N at 1.612", "bader_charge_e": 2.25}, {"element": "N", "height_ang": 2.96, "stacking": "cubic", "neighbours_ang": "3 B at 1.567, 1 B at 1.612", "bader_charge_e": -2.25}, {"element": "B", "height_ang": 3.49, "stacking": "cubic", "neighbours_ang": "3 N at 1.567, 1 N at 1.613", "bader_charge_e": 2.25}, {"element": "N", "height_ang": 5.11, "stacking": "cubic", "neighbours_ang": "3 B at 1.567, 1 B at 1.613", "bader_charge_e": -2.25}]}, "perfect_crystal_r2SCAN": {"space_group": "F-43m (216)", "unstrained_cell_to_which_the_indices_refer": {"a_ang": 3.61, "b_ang": 3.61, "c_ang": 3.61, "alpha": 90.0, "beta": 90.0, "gamma": 90.0}, "bulk_modulus_at_fixed_shape_and_sites_GPa": 391, "unstrained_gap_eV": 5.0, "stress_xx_yy_zz_GPa_tension_positive": [2.1, 2.1, 27.2], "atoms": [{"element": "N", "neighbours_ang": "3 B at 1.567, 1 B at 1.613", "bader_charge_e": -2.25}, {"element": "B", "neighbours_ang": "3 N at 1.567, 1 N at 1.613", "bader_charge_e": 2.25}]}, "structure_r2SCAN": {"space_group": "P6_3mc (186)", "cell_ang": [[2.552, 0.0, 0.0], [1.276, 2.21, 0.0], [0.0, 0.0, 68.724]], "atoms_ang": ["B 0.000 0.000 -0.016", "N 0.000 0.000 1.597", "B 2.552 1.474 2.130", "N 2.552 1.474 3.743", "B 1.276 0.737 4.277", "N 1.276 0.737 5.890", "B 0.000 0.000 6.423", "N 0.000 0.000 8.037", "B 2.552 1.474 8.570", "N 2.552 1.474 10.183", "B 1.276 0.737 10.717", "N 1.276 0.737 12.330", "B 0.000 0.000 12.863", "N 0.000 0.000 14.476", "B 2.552 1.474 15.010", "N 2.552 1.474 16.622", "B 1.276 0.737 17.159", "N 1.276 0.737 18.785", "B 2.552 1.474 19.320", "N 2.552 1.474 20.932", "B 0.000 0.000 21.466", "N 0.000 0.000 23.079", "B 1.276 0.737 23.612", "N 1.276 0.737 25.226", "B 2.552 1.474 25.759", "N 2.552 1.474 27.372", "B 0.000 0.000 27.906", "N 0.000 0.000 29.519", "B 1.276 0.737 30.052", "N 1.276 0.737 31.665", "B 2.552 1.474 32.199", "N 2.552 1.474 33.812", "B 0.000 0.000 34.346", "N 0.000 0.000 35.959", "B 1.276 0.737 36.492", "N 1.276 0.737 38.105", "B 2.552 1.474 38.639", "N 2.552 1.474 40.252", "B 0.000 0.000 40.785", "N 0.000 0.000 42.399", "B 1.276 0.737 42.932", "N 1.276 0.737 44.545", "B 2.552 1.474 45.079", "N 2.552 1.474 46.692", "B 0.000 0.000 47.225", "N 0.000 0.000 48.838", "B 1.276 0.737 49.372", "N 1.276 0.737 50.984", "B 2.552 1.474 51.521", "N 2.552 1.474 53.147", "B 1.276 0.737 53.682", "N 1.276 0.737 55.294", "B 0.000 0.000 55.828", "N 0.000 0.000 57.441", "B 2.552 1.474 57.974", "N 2.552 1.474 59.588", "B 1.276 0.737 60.121", "N 1.276 0.737 61.734", "B 0.000 0.000 62.268", "N 0.000 0.000 63.881", "B 2.552 1.474 64.414", "N 2.552 1.474 66.027", "B 1.276 0.737 66.561", "N 1.276 0.737 68.174"]}, "run_times": ["r²SCAN relaxation of the perfect crystal, in the DFT code (2 atoms): 6 s on 8 vCPUs (AMD EPYC).", "r²SCAN relaxation of a fault, with single points of it and of the perfect crystal, in the DFT code (64 atoms): 382 s on 16 vCPUs (Intel Xeon).", "HSE06 single points on r²SCAN's structures, in the DFT code (64 atoms): 977 s on 16 vCPUs (Intel Xeon).", "PBEsol search for the perfect crystal's volume, in the DFT code (2 atoms): 4 s on 8 vCPUs (AMD EPYC).", "PBEsol single points on r²SCAN's structures, in the DFT code (64 atoms): 998 s on 16 vCPUs (Intel Xeon).", "LDA search for the perfect crystal's volume, in the DFT code (2 atoms): 3 s on 8 vCPUs (AMD EPYC).", "LDA single points on r²SCAN's structures, in the DFT code (64 atoms): 830 s on 16 vCPUs (Intel Xeon).", "TASK single points on r²SCAN's structures, in the DFT code (64 atoms): 334 s on 16 vCPUs (AMD EPYC)."]}